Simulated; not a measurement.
{"formula": "Ba6IrP", "space_group": "P-31m", "property": "electric field gradients and quadrupole couplings", "method": {"name": "r²SCAN+rVV10", "program": "dft", "known_error": "In our tests on 74 crystals, none a known magnet or with a U, 83 quadrupole couplings lay typically 10% from the measured ones, but small ones can be far off, and in four salts with nearly degenerate d orbitals Fe's Mössbauer splittings were mostly 1.6 to 3 times too large."}, "notes": ["Spin–orbit coupling is left out, which can move the gradients at and beside Ir. In our tests it moved some heavy elements' by next to nothing, and Bi's in Bi₂Se₃ by over half.", "The gradients are those of the magnetic state, whose order, uneven filling of the orbitals or slight distortion can give a site a gradient or an asymmetry that the structure's symmetry forbids.", "The remaining notes are on the crystal's structure and ground state.", "r²SCAN+rVV10 can give a metal moments that are too large, or that the real one lacks, and can choose the wrong order."], "caution": "Some of these results are doubtful; see the notes after them.", "values": {"sites": null}, "structure": {"cell": {"a": 7.861, "c": 7.878}, "sites": [["Ba", "6k", 0.3016, 0, 0.2402], ["Ir", "1a", 0, 0, 0], ["P", "1b", 0, 0, 0.5]], "relaxed_in": "r²SCAN+rVV10", "starting_structure": "a calculated one from the Alexandria database"}, "ground_state": {"method": "r²SCAN+rVV10", "program": "dft", "energy_above_hull_meV_per_atom": 107, "magnetic_order": "ferromagnetic", "kind_of_order_is_decided_in_this_method": false}, "notes_on_the_results": {"notes": ["The gradients are for atoms at rest. Vzz is the tensor's principal value of largest size, in 10²¹ V/m², and η its asymmetry. C_Q is the size of eQVzz/h, for ¹⁹¹Ir, which has spin 3/2 and Q = +816 mb (Stone, IAEA, INDC(NDS)-0833, 2021). None is given as a value, since a gradient at Ir didn't settle.", "The gradient at Ir didn't settle, since its Vzz of about +8.20 changes by 2.48 on a coarser mesh of k-points.", "Vzz at other sites: Ba −10.2, P −1.55.", "At another element's site that isn't called unsure, a coarser mesh of k-points may change the gradient by up to a quarter, or by 0.04 × 10²¹ V/m² where it is small.", "The remaining notes are on the crystal's structure and ground state.", "The magnetic order is undecided, since no order with opposed spins was tried."]}, "run_times": {"this_property": ["r²SCAN+rVV10 single point with electric field gradients, 2 runs (8 atoms, spin-polarised, 800 eV cutoff): 6.0 min (1,200 k-points) and 7.7 min (8×8×8 k-mesh) on 16 vCPUs."]}}